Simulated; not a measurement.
{"molecule": "Ni(dmae)2", "what": "The cross section and rate for the ionisation of bis(2-dimethylaminoethoxo)nickel by electrons, with its polarisability, in the gas", "formula": "C8H20N2NiO2", "ligands": {"dmae": "2-dimethylaminoethoxo"}, "about": "Each species is calculated as one molecule in vacuum, in its lowest form found. Molecules are chosen to fill series, and some have never been made.", "series": ["The ions of M(dmae)2, in the gas", "The ions of NiX2, in the gas"], "method": {"structure": "The lowest form found of the neutral, a singlet, from starts that the learned potential OrbMol-v2 proposed. It was relaxed in ωB97X-D3(BJ), in PySCF.", "cross_section": "The binary-encounter-Bethe (BEB) model of Kim and Rudd (Phys. Rev. A 50, 3954), a formula with no fitted constant, on the binding and kinetic energies of Hartree–Fock orbitals from PySCF 2.15.1. Those are in def2-TZVP. The level with the largest share (54%) of the orbital that ωB97X-D3(BJ)'s ion lacks is moved to ωB97M-V's vertical ionisation energy, as is any that lies above that, and the others keep Hartree–Fock's energies, which are often too deep. The rates depend strongly on those levels, so they're rougher than the peak. It's the total over all the ions that a collision gives, but leaves out excitation followed by autoionisation. Orbitals of like energies are listed together. Atoms beyond Ne have that basis uncontracted, and SBKJC core potentials, after Huo and Kim (Chem. Phys. Lett. 319, 576). Ionisation from those cores is left out.", "on_G₀W₀'s_levels": "The same sum, on ωB97X-D3(BJ)'s orbitals in that basis, with their binding energies from PySCF's G₀W₀ (density-fitted, by analytic continuation), and with no level moved. Each estimates a band of the photoelectron spectrum, without spin–orbit coupling, though beyond about 20 eV a real band often breaks up into satellites. Levels that DFT puts deeper than 40 eV only keep DFT's energies, and are marked so. A level's make-up is Löwdin's, in the free atoms' orbitals.", "dipole_and_polarisability": "ωB97M-V without its VV10 term, in PySCF, with all electrons in x2c-TZVPPall and diffuse functions. The polarisability is the electronic part alone, from the dipole in small static fields."}, "checks_against_measurements": ["On 1 measured peak cross section of a transition metal's compound, BEB on Hartree–Fock's levels is off by 0.30 Å² (2.0%), but that is too few to judge. BEB on G₀W₀'s levels is off by 9.7%.", "The rates, and the cross sections away from the peak, aren't checked.", "On 23 measured first photoelectron bands of transition metals' compounds (mostly closed shells), G₀W₀ is off by a mean of 0.25 eV (2.6%) and at most 0.7 eV, which passes the limit of 5% that was set beforehand. Their deeper levels aren't checked.", "On 16 measured polarisabilities (of hydrides, halides, three metallocenes and OsO4), ωB97M-V is off by a mean of 0.31 Å³ (3.6%), which passes the limit of 6% that was set beforehand, as do its trends. It had no case like this one, so this counts as unchecked."], "doubts": ["Some of these results are doubtful; see the notes after them."], "vertical_ionisation_energy_eV": {"ωB97M-V": 6.72, "PBE0-D3(BJ)": 6.36, "r²SCAN-D4": 5.93, "B2GP-PLYP-D3(BJ)": 6.7}, "Hartree–Fock_orbitals_[binding_eV,kinetic_eV,electrons]": [[9.7, 74.5, 2, "moved to the ionisation energy"], [10.1, 54.2, 2], [10.5, 56.5, 2], [10.8, 64.9, 2], [11.4, 45.0, 2], [11.7, 79.4, 2], [13.3, 107.8, 2], [13.4, 47.5, 2], [13.5, 61.8, 4], [13.9, 47.7, 2], [14.1, 76.3, 4], [14.2, 41.7, 2], [14.4, 118.1, 2], [14.5, 91.4, 2], [15.0, 49.9, 2], [15.2, 39.3, 2], [15.2, 137.7, 2], [15.6, 70.3, 4], [15.8, 50.2, 2], [16.1, 75.5, 2], [16.8, 93.4, 2], [17.1, 44.3, 2], [17.5, 46.6, 2], [18.0, 32.9, 2], [18.3, 29.6, 2], [18.3, 67.1, 2], [18.5, 52.4, 2], [21.3, 39.4, 4], [23.4, 40.5, 4], [26.2, 36.8, 4], [26.8, 41.6, 4], [33.6, 58.5, 4], [34.6, 55.6, 4], [87.0, 126.5, 6], [133.1, 66.6, 2], [306.1, 436.0, 16], [424.2, 601.9, 4], [556.6, 794.4, 4]], "BEB_cross_section_Å²": {"8 eV": 0.229, "10 eV": 0.587, "12 eV": 1.33, "15 eV": 3.26, "20 eV": 8.49, "30 eV": 17.4, "50 eV": 26.2, "70 eV": 29.1, "100 eV": 29.5, "200 eV": 25.1, "500 eV": 15.6, "1000 eV": 9.67}, "its_peak": {"eV": 90, "Å²": 29.6}, "BEB_rate_coefficient_for_Maxwellian_electrons_m³_per_s": {"kT = 2 eV": {"value": 9.2e-16, "with_the_methods'_highest_and_lowest_ionisation_energies": [9.2e-16, 1.4e-15]}, "kT = 3 eV": {"value": 5.6e-15, "with_the_methods'_highest_and_lowest_ionisation_energies": [5.6e-15, 7e-15]}, "kT = 5 eV": {"value": 3.3e-14, "with_the_methods'_highest_and_lowest_ionisation_energies": [3.3e-14, 3.7e-14]}, "kT = 10 eV": {"value": 1.8e-13, "with_the_methods'_highest_and_lowest_ionisation_energies": [1.8e-13, 1.9e-13]}}, "on_G₀W₀'s_levels": {"G₀W₀_levels_[binding_eV,kinetic_eV,electrons,make-up]": [[7.0, 141.3, 2, "54% O 2p, 36% Ni 3d"], [7.5, 184.7, 2, "73% Ni 3d"], [8.1, 229.7, 2, "95% Ni 3d"], [8.5, 70.5, 2, "72% O 2p"], [8.9, 62.0, 2, "78% O 2p"], [8.9, 136.9, 2, "40% Ni 3d, 39% O 2p"], [9.7, 136.9, 2, "51% Ni 3d, 20% O 2p"], [9.9, 167.1, 2, "63% Ni 3d"], [10.0, 62.8, 2, "53% N 2p"], [11.2, 71.7, 2, "36% N 2p, 21% Ni 3d"], [12.4, 43.2, 2, "44% C 2p, 23% H 1s"], [12.6, 38.0, 4, "48% C 2p, 32% H 1s"], [12.8, 44.3, 2, "41% C 2p, 20% H 1s"], [13.1, 42.1, 4, "47% C 2p, 22% O 2p"], [13.1, 51.9, 2, "38% C 2p, 28% O 2p"], [13.4, 32.3, 2, "55% C 2p, 37% H 1s"], [14.1, 30.0, 4, "58% C 2p, 34% H 1s"], [14.3, 37.9, 2, "55% C 2p, 22% H 1s"], [14.6, 33.0, 4, "55% C 2p, 28% H 1s"], [14.9, 36.2, 2, "54% C 2p, 22% H 1s"], [15.8, 35.9, 4, "47% C 2p, 20% H 1s"], [16.6, 31.2, 8, "49% C 2p, 20% N 2p"], [19.1, 41.1, 4, "29% H 1s, 25% C 2p"], [20.7, 41.5, 4, "30% C 2s, 29% H 1s"], [23.1, 38.0, 4, "46% C 2s, 29% H 1s"], [23.4, 43.2, 4, "44% C 2s"], [28.3, 64.8, 4, "48% O 2s"], [29.3, 50.1, 4, "32% N 2s, 26% C 2s"], [72.0, 125.5, 2, "100% Ni 3p", "DFT's"], [73.4, 125.9, 4, "99% Ni 3p", "DFT's"], [113.9, 66.2, 2, "99% Ni 3s", "DFT's"], [280.1, 435.5, 16, "99% C 1s", "DFT's"], [393.4, 601.5, 4, "100% N 1s", "DFT's"], [520.7, 793.9, 4, "100% O 1s", "DFT's"]], "BEB_cross_section_Å²": {"8 eV": 0.117, "10 eV": 0.897, "12 eV": 2.26, "15 eV": 5.45, "20 eV": 12.8, "30 eV": 23.9, "50 eV": 33.8, "70 eV": 36.5, "100 eV": 36.3, "200 eV": 30.2, "500 eV": 18.6, "1000 eV": 11.5}, "its_peak": {"eV": 82, "Å²": 36.8}, "BEB_rate_coefficient_for_Maxwellian_electrons_m³_per_s": {"kT = 2 eV": 1.3e-15, "kT = 3 eV": 8.5e-15, "kT = 5 eV": 4.9e-14, "kT = 10 eV": 2.5e-13}, "agreement": "Its first level, at 7.05 eV, is 5% above ωB97M-V's vertical ionisation energy. Its peak is 24% above that on Hartree–Fock's levels, and its rate at kT = 3 eV is 51% above theirs."}, "in_ωB97M-V": {"dipole_moment_D": 0.38, "mean_polarisability_Å³": 21.9}, "atoms_in_ωB97X-D3(BJ)_Å": "Ni 0.000 0.000 0.000; O 1.037 -0.491 -1.442; C 2.391 -0.457 -1.131; C 2.567 -0.918 0.309; N 1.571 -0.192 1.138; C 1.279 -0.914 2.386; C 2.023 1.174 1.458; H 2.831 0.559 -1.256; H 2.975 -1.124 -1.798; H 2.316 -1.987 0.369; H 3.587 -0.772 0.712; H 0.487 -0.378 2.923; H 2.189 -0.992 3.009; H 0.918 -1.923 2.144; H 2.251 1.717 0.531; H 1.210 1.691 1.983; H 2.928 1.145 2.092; O -1.026 0.531 1.436; C -2.223 1.106 1.026; C -2.708 0.375 -0.219; N -1.555 0.254 -1.147; C -1.323 1.505 -1.891; C -1.744 -0.852 -2.099; H -2.999 1.027 1.815; H -2.120 2.193 0.806; H -3.000 -0.647 0.065; H -3.565 0.859 -0.725; H -2.179 1.728 -2.554; H -0.407 1.388 -2.484; H -1.189 2.337 -1.187; H -0.836 -0.947 -2.708; H -1.891 -1.787 -1.543; H -2.626 -0.665 -2.739", "notes_on_the_results": {"doubts": ["In the reference determinant of B2GP-PLYP-D3(BJ), Ni(dmae)2⁺ at the neutral's structure is a mixture of spins (⟨S²⟩ is 1.04, against 0.75 for a pure doublet), which makes B2GP-PLYP-D3(BJ) less sure."]}, "run_times": ["ωB97X-D3(BJ) relaxations of a neutral species, with its vibrations, and its single points in four functionals and with spin–orbit coupling, and its ions at that structure, its Hartree–Fock orbitals and its dipole in small fields, in PySCF (33 atoms): 3,865 s on 16 vCPUs (Intel Xeon).", "ωB97X-D3(BJ) single points of a neutral and its cation, with the neutral's Hartree–Fock orbitals and G0W0 levels, in PySCF (33 atoms): 756 s on 16 vCPUs (AMD EPYC)."]}